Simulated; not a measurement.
{"title": "the first reaction of Cl₂ near the C–C dimer bond of (*C)₂(*CH)CH, on diamond(100)-(2×1), with one H on each dimer atom", "sort": "an etchant's first reaction at a bond", "process": "chemical etching, by neutral molecules or atoms in a vacuum, with no ions, light or solvent", "equation": "the surface + Cl₂(g) → 2 Cl (near the surface, with no covalent bond to it), with none of the surface's bonds parted, where those two aren't free atoms, but lie 5.2 Å apart and have together taken 0.7 of an electron from the surface, by Bader's charges", "notation": "A star marks an atom that is bound to the rest of the solid, a dot a dangling bond, and (g) one molecule or atom in the gas.", "surface": "diamond(100)-(2×1), with one H on each dimer atom.", "molecules": ["Cl₂, chlorine"], "method": {"slab": "The slab was cut from the bulk crystal, with 8 atomic layers and a back of H-ended dimers. The lowest 3 layers and their H are held. For this record DFT relaxed all but the 64 held atoms of the slab's 160 (C₁₂₈H₃₂), in a periodic cell of 10.06 by 10.06 Å at 90° (1.01 nm²) that is 25 Å high.", "dft": "Plane-wave PAW DFT, with a cutoff of 510 eV (around which the plane waves fade out), a 2×2 mesh of k-points shifted from Γ by 0.5 and 0.5 of a step, Gaussian smearing of 0.01 eV and a dipole correction. Each gas is one molecule in a box, at the same cutoff. Structures were converged on r²SCAN+rVV10's own forces, to 0.03 eV/Å unless a doubt says otherwise, by our optimiser, in which a learned potential only chooses the next point. Each energy is then a single point with a search for lower electronic states, magnetic ones included. The values in HSE06-D3(BJ), rev-vdW-DF2 and RPBE are such single points on r²SCAN+rVV10's structures, and not those methods' own minima or saddles. RPBE has no dispersion term, so can put a state that dispersion binds, as it does a large adsorbed molecule, far too high.", "search": "Paths were searched with the potential PET-MAD (PET-MAD-S 1.6, learned from r²SCAN without spin), with D3(BJ) added. From 3 choices of reacting atoms it relaxed 110 poses with the bonds half made, tried to climb from 16 of them to saddles, and drove the bonds from 10 other starts, and found 10 paths, repeats included. The choices were of these sorts: end on; side on. 5 of the lowest paths were then tried in DFT. The record gives one that runs downhill from the gas if there is one, and otherwise the lowest, preferring those without side reactions. Each saddle has a negative curvature in DFT, and was followed down on both sides. A lower path, or another reaction altogether, may exist. Any barrier between the gas and the path's start wasn't searched for in DFT. Beside those counts, a second search from 38 new starts, with another learned potential, offered DFT two further paths. Paths that begin after some other reaction were refused.", "clusters": "A value “on a cluster” is the slab's in HSE06-D3(BJ), plus the named method's less HSE06-D3(BJ)'s on C4H10Cl2, which is cut from each structure around the reacting atoms, with H on its 8 cut bonds. A gas is its own cluster. Those runs are the DFT code's, all-electron and scalar-relativistic, with the functionals in x2c-TZVPPall with added diffuse functions, and with no counterpoise correction. CCSD(T) is on restricted Hartree–Fock orbitals, with a frozen core and frozen natural orbitals, in x2c-TZVPPall, and MP2 adds the step to x2c-QZVPPall with diffuse functions, without extrapolating. Whatever the cluster leaves out, such as most of a molecule's binding by dispersion, stays the hybrid's.", "zero_point_terms": "They are harmonic, from the vibrations of 8 atoms at and around the reacting bonds, with all the others held.", "warnings": "The optimiser's points go through the program's interface for dynamics, which can warn of a trajectory's energy whenever the search jumps to an unrelated structure. A real change of electronic state at a given structure shows against its single point, and is then listed as a doubt."}, "known_errors": ["Where 17 saddles from the same search were set against experiments, mostly for small molecules on silicon and metals, r²SCAN+rVV10's energy from the gas was off by 0.38 eV on average (70% of their mean size), and too low in 16. Against seven measured activation energies of eliminations from silanes, halodisilanes and germanes in the gas, r²SCAN+rVV10 with zero-point terms was off by 0.18 eV on average (8%), and missed our mark on the changes between like reactions (0.28 eV off, or about 100% of their mean size). On those molecules ωB97M-V (7%) and CCSD(T) (5%) met our marks. The highest step of one atom's removal didn't predict the measured activation energies of eight whole etches of Si and SiO₂, and missed our mark. Three of those, all by halogens or their atoms, had a stage for which no path to a stable product was found, and the other five were off by 0.8 eV on average (about 80%).", "In a random 44 steps with a whole barrier, a harder search from another seed moved that by a mean 0.04 eV (3%), and lowered no highest saddle by over 0.05 eV, but in two it found only a barrier 0.3 or 0.5 eV (5 or 48%) higher. Of eight with a partial or stray path, it lowered one by 1.05 eV (75% of those barriers' mean). Of 11 with no barrier, it gave a saddle in one. ", "Energies are electronic ones, extrapolated to no smearing, with no zero-point, thermal or entropy terms and no spin–orbit coupling. They hold for this slab and coverage, and the slab's size wasn't varied for this case.", "Only this bond was searched, so the etchant may react more easily at another. "], "doubts": ["Some of these results are doubtful; see the notes after them."], "reacting_bonds": {"mechanism_searched": "A search for the cleavage of just this bond found no path from the whole etchant and surface. So this one asked only for one Cl–Cl bond's parting beside it, and the equation tells what followed.", "how_the_search_began": "end on", "bonds_to_break": ["Cl161–Cl162"], "pairs_that_the_search_drew_together": ["C116–Cl161"]}, "outcome": "One saddle was found on the path.", "values": [{"quantity": "barrier", "definition": "The energy of the saddle less that of the path's start.", "eV": {"r²SCAN+rVV10": 1.3, "CCSD(T) on a cluster": null, "HSE06-D3(BJ)": 1.85, "rev-vdW-DF2": 1.23, "RPBE": 1.4, "ωB97M-V on a cluster": null}, "agreement": "The slab's 3 methods with dispersion span 0.62 eV, or 48% of r²SCAN+rVV10's value.", "zero_point_term_to_add_eV": {"r²SCAN+rVV10": -0.02}}, {"quantity": "saddle's energy from the gas", "definition": "The energy of the saddle less that of the reactants apart. It's negative where the saddle lies below the gas's level.", "eV": {"r²SCAN+rVV10": 1.1, "CCSD(T) on a cluster": null, "HSE06-D3(BJ)": 1.63, "rev-vdW-DF2": 1.06, "RPBE": 1.51, "ωB97M-V on a cluster": null}, "agreement": "The slab's 3 methods with dispersion agree on the sign, and span 0.57 eV, or 52% of r²SCAN+rVV10's value. RPBE, without dispersion, has the same sign as r²SCAN+rVV10.", "zero_point_term_to_add_eV": {"r²SCAN+rVV10": -0.01}}, {"quantity": "reverse barrier", "definition": "The energy of the saddle less that of the path's end.", "eV": {"r²SCAN+rVV10": 0.07, "CCSD(T) on a cluster": null, "HSE06-D3(BJ)": 0.21, "rev-vdW-DF2": -0.01, "RPBE": 0.03, "ωB97M-V on a cluster": null}, "agreement": "The slab's 3 methods with dispersion lie on both sides of zero, and span 0.22 eV.", "zero_point_term_to_add_eV": {"r²SCAN+rVV10": -0.01}}, {"quantity": "largest rise", "definition": "Each method's own largest rise from one state to a later one, between the reactants and the products, among the states that it calculated. In r²SCAN+rVV10 it's from the path's start to the saddle.", "eV": {"r²SCAN+rVV10": 1.3, "CCSD(T) on a cluster": null, "HSE06-D3(BJ)": 1.85, "rev-vdW-DF2": 1.25, "RPBE": 1.51, "ωB97M-V on a cluster": null}, "agreement": "The slab's 3 methods with dispersion span 0.60 eV, or 46% of r²SCAN+rVV10's value.", "zero_point_term_to_add_eV": {"r²SCAN+rVV10": -0.02}}, {"quantity": "adsorption energy", "definition": "The energy of the path's start less that of the reactants apart. It's negative where the gas binds, before it reacts. Only places near the reacting sites were searched.", "eV": {"r²SCAN+rVV10": -0.2, "CCSD(T) on a cluster": -0.21, "HSE06-D3(BJ)": -0.22, "rev-vdW-DF2": -0.17, "RPBE": 0.11, "ωB97M-V on a cluster": -0.21}, "agreement": "The slab's 3 methods with dispersion agree on the sign, and span 0.05 eV, or 25% of r²SCAN+rVV10's value. RPBE, without dispersion, has the opposite sign to r²SCAN+rVV10.", "zero_point_term_to_add_eV": {"r²SCAN+rVV10": 0.01}}, {"quantity": "reaction energy", "definition": "The energy of the path's end less that of the reactants apart. It's negative where the step releases energy. The product is the minimum in which this path ends, and may not be the lowest.", "eV": {"r²SCAN+rVV10": 1.02, "CCSD(T) on a cluster": null, "HSE06-D3(BJ)": 1.42, "rev-vdW-DF2": 1.07, "RPBE": 1.47, "ωB97M-V on a cluster": null}, "agreement": "The slab's 3 methods with dispersion agree on the sign, and span 0.40 eV, or 39% of r²SCAN+rVV10's value. RPBE, without dispersion, has the same sign as r²SCAN+rVV10.", "zero_point_term_to_add_eV": {"r²SCAN+rVV10": -0.01}}], "rate_constants": {"about": "log₁₀ of rates in s⁻¹ over one saddle at one site, by harmonic transition-state theory. Each takes its method's energies, and r²SCAN+rVV10's quantum vibrations of the atoms that the zero-point terms cover, with those under 50 cm⁻¹ raised to that. The spread is that of the methods with dispersion. It isn't the whole error, since tunnelling, other paths, anharmonic motion and the other atoms' entropy are left out. None is given where a barrier is too low for the theory, or from a molecule that the method binds by under 3kT. They haven't been checked against measurements, and aren't rates of growth or etching.", "tables": [{"of": "From the gas over the saddle. It's for a free site and an ideal gas at 1 Torr, and holds while adsorbed molecules mostly desorb again. None is given where they would mostly fill the site.", "rates": [{"celsius": 25, "log10_per_second": {"r²SCAN+rVV10": -15.7, "HSE06-D3(BJ)": -24.7, "rev-vdW-DF2": -15.0, "RPBE": -22.7}, "spread_in_decades": 9.7}, {"celsius": 250, "log10_per_second": {"r²SCAN+rVV10": -7.4, "HSE06-D3(BJ)": -12.6, "rev-vdW-DF2": -7.1, "RPBE": -11.4}, "spread_in_decades": 5.5}, {"celsius": 600, "log10_per_second": {"r²SCAN+rVV10": -2.9, "HSE06-D3(BJ)": -5.9, "rev-vdW-DF2": -2.7, "RPBE": -5.3}, "spread_in_decades": 3.2}]}, {"of": "From the path's start over the saddle. The molecule can desorb instead, so this doesn't rank gases by how readily they react.", "rates": [{"celsius": 25, "log10_per_second": {"r²SCAN+rVV10": -9.3, "HSE06-D3(BJ)": -18.6, "rev-vdW-DF2": -8.2, "RPBE": null}, "spread_in_decades": 10.4}, {"celsius": 250, "log10_per_second": {"r²SCAN+rVV10": 0.0, "HSE06-D3(BJ)": -5.2, "rev-vdW-DF2": 0.7, "RPBE": null}, "spread_in_decades": 5.9}]}, {"of": "Backwards from the path's end over the saddle.", "rates": [{"celsius": 25, "log10_per_second": {"r²SCAN+rVV10": 11.3, "HSE06-D3(BJ)": 8.9, "rev-vdW-DF2": null, "RPBE": null}}, {"celsius": 250, "log10_per_second": {"r²SCAN+rVV10": 11.8, "HSE06-D3(BJ)": 10.5, "rev-vdW-DF2": null, "RPBE": null}}, {"celsius": 600, "log10_per_second": {"r²SCAN+rVV10": 12.1, "HSE06-D3(BJ)": 11.3, "rev-vdW-DF2": null, "RPBE": null}}]}]}, "notes": ["CCSD(T) on a cluster gave no energy for the saddle and the path's end. A closed shell or a doublet on the cluster can't stand for the slab's spin.", "ωB97M-V on a cluster gave no energy for the saddle and the path's end. A closed shell or a doublet on the cluster can't stand for the slab's spin."], "states": {"about": "All of these are r²SCAN+rVV10's, unless a key names another method. An atom's number is its place in the cell, and a bonded neighbour is any atom within about 1.3 times the sum of the covalent radii, which at a saddle can be a mere contact. Energies count from the surface before the step, with any arriving gas far away. An imaginary wavenumber is from DFT's curvature along a direction that the optimiser's model gave, so its size is a lower limit. Stiff vibrations are the harmonic ones above 1300 cm⁻¹, of the atoms around the reacting bonds alone. Atoms' moments are Hirshfeld's. A slab's gap and edges are those of the whole thin slab at its k-points, surface states and underside included, so they aren't the material's own. Those points omit Γ, so they can overstate even the slab's gap, and serve only to compare states. Where a molecule has no bound empty level, its LUMO is a state of its box. The dipole is the whole cell's, and is positive where its positive end is on top.", "in_order": [{"state": "the surface before the step", "is": "a minimum", "stiff_vibrations_per_cm": [3018, 3032], "bonded_neighbours_Å": {"C116": "H148 1.09, C97 1.54, C101 1.54, C113 1.62"}, "bader_charges_e": {"C116": 0.01}, "gap_eV": {"r²SCAN+rVV10": 4.38, "HSE06-D3(BJ)": 4.72}, "band_edges_from_the_vacuum_eV": {"r²SCAN+rVV10": {"highest_filled": -4.65, "lowest_empty": -0.27}, "HSE06-D3(BJ)": {"highest_filled": -5.1, "lowest_empty": -0.39}}, "dipole_e_Å": 0.0}, {"state": "the arriving gas", "is": "a molecule of Cl₂", "lengths_Å": {"Cl161–Cl162": 1.99}, "bonded_neighbours_Å": {"Cl161": "Cl162 1.99", "Cl162": "Cl161 1.99"}, "bader_charges_e": {"Cl161": 0.0, "Cl162": 0.0}, "homo_lumo_gap_eV": {"r²SCAN+rVV10": 3.47, "HSE06-D3(BJ)": 4.75}}, {"state": "the path's start", "is": "a minimum", "energy_eV": -0.2, "lengths_Å": {"Cl161–Cl162": 1.99, "C116–Cl161": 4.03}, "stiff_vibrations_per_cm": [3024, 3053], "bonded_neighbours_Å": {"C116": "H148 1.09, C97 1.54, C101 1.54, C113 1.62", "Cl161": "Cl162 1.99", "Cl162": "Cl161 1.99"}, "bader_charges_e": {"C116": 0.01, "Cl161": -0.01, "Cl162": -0.01, "sum over the atoms from the gas": -0.01}, "gap_eV": {"r²SCAN+rVV10": 0.42, "HSE06-D3(BJ)": 1.45}, "dipole_e_Å": 0.0}, {"state": "the saddle", "is": "a saddle", "energy_eV": 1.1, "lengths_Å": {"Cl161–Cl162": 3.45, "C116–Cl161": 3.48}, "imaginary_wavenumber_per_cm": 290, "stiff_vibrations_per_cm": [3053, 3059], "bonded_neighbours_Å": {"C116": "H148 1.09, C97 1.54, C101 1.54, C113 1.62", "Cl161": "none", "Cl162": "none"}, "bader_charges_e": {"C116": 0.0, "Cl161": -0.34, "Cl162": -0.36, "sum over the atoms from the gas": -0.71}, "moments_muB": {"cell": 2.0, "Cl161": 0.57, "Cl162": 0.55}, "gap_eV": {"r²SCAN+rVV10": 0.12, "HSE06-D3(BJ)": 0.34}, "dipole_e_Å": -1.4}, {"state": "the path's end", "is": "a minimum", "energy_eV": 1.02, "lengths_Å": {"Cl161–Cl162": 5.24, "C116–Cl161": 3.8}, "stiff_vibrations_per_cm": [3053, 3061], "bonded_neighbours_Å": {"C116": "H148 1.09, C97 1.54, C101 1.54, C113 1.62", "Cl161": "none", "Cl162": "none"}, "bader_charges_e": {"C116": 0.01, "Cl161": -0.36, "Cl162": -0.38, "sum over the atoms from the gas": -0.74}, "moments_muB": {"cell": 0.0, "Cl161": -0.5, "Cl162": 0.49, "C120": -0.17, "C127": 0.15}, "gap_eV": {"r²SCAN+rVV10": 0.45, "HSE06-D3(BJ)": 0.93}, "dipole_e_Å": -1.19}]}, "structures": {"about": "Positions in Å of the reacting groups and the atoms that hold them, with the vacuum along +z. The minima and saddles are r²SCAN+rVV10's. The slab is periodic in its plane, so two bonded atoms may be printed a cell apart.", "the path's start": "C97 6.29 6.40 12.29; C101 8.80 6.40 12.29; C113 7.55 8.37 13.12; C116 7.55 6.75 13.10; H148 7.55 6.31 14.10; Cl161 8.55 5.10 16.63; Cl162 6.56 5.10 16.64", "the saddle": "C97 6.29 6.40 12.28; C101 8.80 6.40 12.29; C113 7.55 8.37 13.12; C116 7.54 6.75 13.10; H148 7.55 6.30 14.09; Cl161 9.19 5.54 15.92; Cl162 5.91 4.48 15.97", "the path's end": "C97 6.29 6.40 12.29; C101 8.80 6.39 12.29; C113 7.55 8.37 13.12; C116 7.55 6.75 13.10; H148 7.55 6.31 14.11; Cl161 10.02 5.90 15.85; Cl162 5.06 4.23 15.89"}, "notes_on_the_results": {"doubts": ["The total spin changes between the path's start and the saddle. The crossing between the spin states wasn't calculated, and may lie higher or slow the step.", "The total spin changes between the saddle and the path's end. The crossing between the spin states wasn't calculated, and may lie higher or slow the step.", "The single point of the saddle, whose energy is the one used, lies 0.06 eV below the run that made its structure, so the two are probably in different electronic states.", "The program warned of the electronic state or energy of the path's end (changed order)."]}, "run_times": ["search for the step's paths with the learned potential PET-MAD and D3(BJ), 2 runs (162 atoms): 2,628 to 5,663 s each on 16 vCPUs (AMD EPYC).", "starts for a second search with the learned potential PET-MAD and D3(BJ), 2 runs (162 atoms): 418 to 425 s each on 8 vCPUs (AMD EPYC).", "searches for saddles and their ends with a learned potential, and not DFT, 2 runs (162 atoms): 100 to 254 s each on one shared H100.", "search for the lowest product with the learned potential PET-MAD and D3(BJ) (162 atoms): 293 s on 16 vCPUs (AMD EPYC).", "r²SCAN+rVV10 relaxation, with the learned potential PET-MAD choosing the steps, 8 runs (160 to 162 atoms): 61 to 199 s each on 16 vCPUs (AMD EPYC, AMD EPYC 9755, Intel Xeon).", "r²SCAN+rVV10 single point, with a search for lower electronic states, 14 runs (160 to 162 atoms): 98 to 594 s each on 16 vCPUs (AMD EPYC, AMD EPYC 9755, Intel Xeon, Intel Xeon 6975P-C, Intel Xeon Platinum 8488C).", "r²SCAN+rVV10 relaxation of a molecule in the DFT code, with the learned potential PET-MAD choosing the steps (2 atoms): 10 s on 8 vCPUs (AMD EPYC).", "r²SCAN+rVV10 single point of a molecule in the DFT code, with a search for lower electronic states (2 atoms): 13 s on 8 vCPUs (AMD EPYC).", "rev-vdW-DF2 single point of a molecule in the DFT code, with a search for lower electronic states (2 atoms): 9 s on 8 vCPUs (AMD EPYC).", "RPBE single point of a molecule in the DFT code, with a search for lower electronic states (2 atoms): 5 s on 8 vCPUs (AMD EPYC).", "HSE06-D3(BJ) single point of a molecule in the DFT code, with a search for lower electronic states (2 atoms): 9 s on 8 vCPUs (AMD EPYC).", "ωB97M-V single point of a molecule in the DFT code, with a search for lower electronic states (2 atoms): 19 s on 8 vCPUs (AMD EPYC).", "rev-vdW-DF2 single point, with a search for lower electronic states, 4 runs (160 to 162 atoms): 70 to 104 s each on 16 vCPUs (AMD EPYC 9755, Intel Xeon, Intel Xeon 6975P-C).", "RPBE single point, with a search for lower electronic states, 4 runs (160 to 162 atoms): 66 to 110 s each on 16 vCPUs (AMD EPYC 9755, Intel Xeon).", "HSE06-D3(BJ) single point, with a search for lower electronic states, 4 runs (160 to 162 atoms): 16 to 27 s each on one H100.", "ωB97M-V single point, with a search for lower electronic states, 3 runs (160 to 162 atoms): 32 to 41 s each on one H100.", "r²SCAN+rVV10 force constants by finite differences in the DFT code, 6 runs (160 to 162 atoms): 626 to 1,754 s each on 16 vCPUs (AMD EPYC, Intel Xeon, Intel Xeon 6975P-C).", "r²SCAN+rVV10 force constants by finite differences in the DFT code (2 atoms): 23 s on 8 vCPUs (AMD EPYC).", "single points on a second search's paths with the learned potential PET-MAD and D3(BJ) (162 atoms): 59 s on 4 vCPUs (Intel Xeon).", "r²SCAN+rVV10 search for saddles and their ends in the DFT code, with the learned potential PET-MAD choosing the steps, 2 runs (162 atoms): 8,259 to 21,313 s each on 16 vCPUs (AMD EPYC, Intel Xeon 6975P-C).", "rev-vdW-DF2 single points on 3 structures in the DFT code, with a search for lower electronic states (162 atoms): 758 s on 16 vCPUs (AMD EPYC 9755).", "RPBE single points on 3 structures in the DFT code, with a search for lower electronic states (162 atoms): 348 s on 16 vCPUs (AMD EPYC).", "HSE06-D3(BJ) single points on 3 structures in the DFT code, with a search for lower electronic states (162 atoms): 64 s on one H100.", "single points of a molecule or a capped cluster in HSE06-D3(BJ), ωB97M-V, r²SCAN+rVV10, in a triple-zeta basis, in the DFT code, 3 runs (2 to 16 atoms): 3 to 10 s each on 8 vCPUs (AMD EPYC).", "CCSD(T) of a molecule or a capped cluster in a triple-zeta basis, with MP2 in a quadruple-zeta one, in the DFT code, 2 runs (2 to 14 atoms): 4 to 37 s each on 8 vCPUs (AMD EPYC).", "CCSD(T) of a molecule or a capped cluster in a triple-zeta basis, with MP2 in a quadruple-zeta one, in the DFT code (16 atoms): 75 s on 16 vCPUs (Intel Xeon Platinum 8375C).", "search for open lines to the bond with the learned potential PET-MAD and D3(BJ) (162 atoms): 919 s on 16 vCPUs (AMD EPYC).", "search for an intact product with the learned potential PET-MAD and D3(BJ) (162 atoms): 490 s on 16 vCPUs (Intel Xeon)."]}